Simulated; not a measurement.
{"formula": "SrCr2SnO6", "space_group": "R3", "property": "altermagnetism and spin splitting", "method": {"name": "r²SCAN+U (U = 1 eV on Cr)", "program": "dft", "known_error": "Its classing of a given order agreed with a second analysis for all 137 antiferromagnets in our tests, so it is as sure as the calculated order and structure."}, "notes": ["In the calculated order, spins are parallel out to 3.83 Å, and opposed in all of the Cr1–Cr2 pairs at 3.89 Å and in none of the Cr1–Cr1 pairs at 5.35 Å. An element's sites are numbered as they come in the structure. The real crystal's pattern can be another.", "The values leave out spin–orbit coupling.", "The remaining notes are on the crystal's structure and ground state.", "In our tests on oxides, the gap in r²SCAN with a U missed measured ones by 0.5 eV on average, and was about as often too wide as too narrow.", "r²SCAN+U can choose the wrong magnetic order, or give one to a crystal that really has none."], "structure": {"cell": {"a": 5.349, "c": 13.913}, "sites": [["Sr", "3a", 0, 0, 0], ["Cr", "3a", 0, 0, 0.2347], ["Cr", "3a", 0, 0, 0.7384], ["Sn", "3a", 0, 0, 0.5318], ["O", "9b", 0.0336, 0.3331, 0.8151], ["O", "9b", 0.1134, 0.7613, 0.3072]], "relaxed_in": "r²SCAN+U (U = 1 eV on Cr)", "starting_structure": "a calculated one from the Alexandria database"}, "values": {"is_altermagnet": false, "largest_spin_moment_within_a_sphere_μB": 2.44}, "ground_state": {"method": "r²SCAN+U", "program": "dft", "energy_above_hull_meV_per_atom": 97, "magnetic_order": "antiferromagnetic"}, "notes_on_the_results": {"notes": ["It isn't an altermagnet, since a translation takes one spin's atoms to the other's, which makes the two spins' bands the same at every k-point. None of the orders that were searched is one."]}}